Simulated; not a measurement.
{"formula": "Ba6SbSe4", "space_group": "Cmcm", "property": "Bader charges", "method": {"name": "r²SCAN+rVV10, with Bader's analysis of the density", "program": "our DFT code", "known_error": "In our tests on over 100 crystals, our DFT code's and VASP's mean charges of an element differed by 0.01 e in the median, and by about 0.3 e at most, in perchlorates, where our DFT code's match a calculation with all the electrons."}, "notes": ["Sites are numbered by element in the order of the structure's list, and are given only where an element's atoms differ by 0.05 e or more.", "A Bader charge is not an oxidation state: in a salt it's usually smaller, and in an alloy it also counts how the atoms share the space.", "Our own script averages the atoms' charges, and gives any maximum of the density on a bond between two like atoms of a non-metal or metalloid to those atoms.", "Electrons between the atoms, as in an electride, count as an atom's unless the density has a maximum there.", "The values leave out spin–orbit coupling.", "The remaining notes are on the crystal's structure and ground state.", "r²SCAN+rVV10 can give a metal moments that are too large, or that the real one lacks, and can choose the wrong order."], "caution": "The crystal's structure or ground state is in some doubt; see the notes after the results.", "values": {"mean_charges_e": {"Ba": 1.32, "Sb": -1.92, "Se": -1.46}, "charges_of_unlike_sites_e": {"Ba1": 1.42, "Ba2": 1.17, "Ba3": 1.42, "Ba4": 1.25}, "mean_basin_volumes_Å3": {"Ba": 31.4, "Sb": 62.3, "Se": 43.4}, "electrons_outside_the_atoms_per_formula_unit": 0.17}, "structure": {"cell": {"a": 4.748, "b": 15.308, "c": 23.603}, "sites": [["Ba", "4a", 0, 0, 0], ["Ba", "4c", 0, 0.1732, 0.25], ["Ba", "8f", 0, 0.2727, 0.5858], ["Ba", "8f", 0, 0.4543, 0.1654], ["Sb", "4c", 0, 0.8403, 0.25], ["Se", "8f", 0, 0.0921, 0.1233], ["Se", "8f", 0, 0.3619, 0.0415]], "relaxed_in": "r²SCAN+rVV10", "starting_structure": "a calculated one from the Alexandria database"}, "ground_state": {"method": "r²SCAN+rVV10", "program": "our DFT code", "energy_above_hull_meV_per_atom": 34, "magnetic_order": "ferromagnetic", "kind_of_order_is_decided_in_this_method": false}, "notes_on_the_results": {"notes": ["The density has maxima away from the nuclei, whose 0.17 electrons per formula unit belong to no atom.", "The remaining notes are on the crystal's structure and ground state.", "The magnetic order is undecided, since a rougher run with opposed spins, which are slight within the atomic spheres, ended near or below parallel spins and wasn't followed up.", "The ground state's bands, in r²SCAN+rVV10, touch or overlap only slightly, and that functional can close a real gap."]}, "run_times": {"this_property": ["Our DFT code, r²SCAN+rVV10 single point with Bader charges (22 atoms, 225 k-points, spin-polarised): 3.6 min on 16 vCPUs (AMD EPYC)."]}}